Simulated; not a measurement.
{"formula": "Ba2YV3O11", "space_group": "P2_1/c", "property": "relaxed structure and formation energy", "method": {"name": "r²SCAN", "program": "dft", "known_error": "On oxides and halides in our tests, it missed measured formation enthalpies by 0.07 eV per atom and volumes by 1% on average. Its competing phases and elements may have used any of our builds. Put on one zero, their energies agreed within 0.13 meV per atom in nine of ten, but about one magnetic run in fifty ended in another state."}, "notes": ["The hull is built from a list of measured and predicted phases of these elements, in the same method. Most of those were relaxed by a learned potential and then loosely by DFT, which in a few left the potential's cell as it was.", "In our tests the cohesive energies of 22 transition metals missed by 0.4 eV per atom on average, and a compound carries its elements' errors in proportion.", "A label such as Ba1 counts that element's sites, in the structure's order.", "The formation energy is relative to bcc Ba, hcp Y (ferromagnetic in r²SCAN, unlike the real metal; the moments lower that metal by about 40 meV per Y atom), bcc V and O₂ molecules.", "Our list of phases has no other structure of this formula, so none was compared.", "The relaxed crystal is itself among the listed phases, one from the Materials Project.", "In our tests on thirteen oxides of pentavalent V, the gap in r²SCAN was from 13% narrower than the measured one to 30% wider, and more often wider."], "structure": {"cell": {"a": 12.334, "b": 7.672, "c": 11.171, "beta": 104.03}, "sites": [["Ba", "4e", 0.0535, 0.2445, 0.3916], ["Ba", "4e", 0.2735, 0.7252, 0.9462], ["Y", "4e", 0.4888, 0.0099, 0.2177], ["V", "4e", 0.181, 0.0166, 0.1752], ["V", "4e", 0.1911, 0.022, 0.6776], ["V", "4e", 0.4074, 0.2449, 0.9802], ["O", "4e", 0.1068, 0.5607, 0.7708], ["O", "4e", 0.1191, 0.5618, 0.0436], ["O", "4e", 0.1218, 0.5588, 0.5352], ["O", "4e", 0.1325, 0.5541, 0.286], ["O", "4e", 0.1645, 0.2518, 0.6684], ["O", "4e", 0.2877, 0.1455, 0.449], ["O", "4e", 0.3141, 0.5589, 0.723], ["O", "4e", 0.3271, 0.5434, 0.2079], ["O", "4e", 0.3865, 0.0297, 1.0029], ["O", "4e", 0.4801, 0.2317, 0.3634], ["O", "4e", 0.4927, 0.2006, 0.6233]], "relaxed_in": "r²SCAN", "before_relaxation": {"source": "a calculated one from the Materials Project", "space_group": "P2_1/c", "cell": {"a": 12.455, "b": 7.784, "c": 11.377, "beta": 103.26}, "sites": [["Ba", "4e", 0.054, 0.2474, 0.3893], ["Ba", "4e", 0.2709, 0.7244, 0.9425], ["Y", "4e", 0.4973, 0.0013, 0.2162], ["V", "4e", 0.1849, 0.0195, 0.1727], ["V", "4e", 0.1886, 0.019, 0.672], ["V", "4e", 0.4068, 0.2443, 0.9768], ["O", "4e", 0.1099, 0.5601, 0.7689], ["O", "4e", 0.1144, 0.5636, 0.039], ["O", "4e", 0.1247, 0.5553, 0.5331], ["O", "4e", 0.13, 0.5583, 0.2819], ["O", "4e", 0.1646, 0.2495, 0.6669], ["O", "4e", 0.2866, 0.1437, 0.447], ["O", "4e", 0.32, 0.5526, 0.7165], ["O", "4e", 0.3245, 0.5484, 0.196], ["O", "4e", 0.3847, 0.0255, 0.9756], ["O", "4e", 0.4844, 0.2211, 0.3646], ["O", "4e", 0.4876, 0.217, 0.6256]]}}, "values": {"formation_energy_eV_per_atom": -3.128, "energy_above_hull_meV_per_atom": 8, "cohesive_energy_eV_per_atom": 6.27, "band_gap_eV": 3.86, "gap_is_direct": true, "least_direct_gap_eV": 3.86, "density_g_per_cm3": 4.48, "volume_Å3_per_atom": 15.08, "magnetic_order": "none", "dimensions_of_bonding": 3, "is_polar": false, "nearest_neighbours_Å": {"V–O": 1.66, "Y–O": 2.23, "Ba–O": 2.72}, "neighbours": {"Ba1": "11 O at 2.77 to 3.12 Å", "Ba2": "12 O at 2.72 to 3.44 Å", "Y": "7 O at 2.23 to 2.46 Å [1 more O at 3.22 Å]", "V1, V2 and V3": "4 O at 1.66 to 1.79 Å [VO₄ tetrahedron, angles 100 to 117°]", "O1, O2, O3 and O4": "1 V at 1.66 to 1.67 Å and 3 Ba at 2.72 to 3.02 Å", "O5": "2 V at 1.79 Å (163° apart) and 2 Ba at 3.06 and 3.12 Å", "O6": "1 V at 1.66 Å and 2 Ba at 2.85 and 2.90 Å", "O7 and O9": "1 V at 1.70 Å, 1 Y at 2.23 to 2.43 Å and 1 Ba at 2.72 to 2.95 Å", "O8": "1 V at 1.70 Å, 1 Y at 2.24 Å and 2 Ba at 3.16 and 3.40 Å", "O10 and O11": "1 V at 1.74 to 1.76 Å, 2 Y at 2.37 to 2.46 Å and 1 Ba at 3.17 to 3.26 Å"}, "shortest_distances_of_other_pairs_Å": {"Y–V": 3.16, "Ba–V": 3.5, "V–V": 3.54, "Y–Y": 3.9}, "lowest_mixture_of_other_formulas": [{"formula": "Ba2V2O7", "space_group": "P-1", "share_of_atoms": 0.647, "formation_energy_eV_per_atom": -3.049, "structure_is_from": "the Materials Project"}, {"formula": "YVO4", "space_group": "I4_1/amd", "share_of_atoms": 0.353, "formation_energy_eV_per_atom": -3.294, "structure_is_from": "the Materials Project"}], "energy_above_that_mixture_meV_per_atom": 8}, "notes_on_the_results": {"notes": ["DFT reaches this structure both by itself and after a learned potential has taken the relaxation's first steps. No distortion of lower symmetry was looked for, except any that an order of spins or orbitals brings, so the crystal may be unstable against one.", "Through its 11 O, Ba1 shares a face with 1 Ba, edges with 7 Ba and 6 V, and corners with 2 Ba and 1 V. Through its 12 O, Ba2 shares faces with 1 Ba and 1 Y, edges with 5 Ba, 3 Y and 5 V, and corners with 2 V. Through its 7 O, Y shares a face with 1 Ba, edges with 3 Ba, 2 Y and 1 V, and corners with 5 V. Through their 4 O, V1 and V2 each share edges with 5 Ba, and corners with 1 Y and 1 V (V–O–V 163°). Through its 4 O, V3 shares edges with 1 Ba and 1 Y, and corners with 3 Ba and 3 Y.", "No moments survive from a start with parallel spins.", "The band gap is direct, at a point near k = (0, 0.43, 0). Here k is in the reciprocal axes of the conventional cell."]}, "run_times": {"relaxation_and_ground_state": ["The learned potential PET-OMat, first guess at the structure, which DFT may not use (68 atoms): 23 s on 4 vCPUs (AMD EPYC).", "r²SCAN single point, 3 runs (68 atoms): from 86 s to 2.1 min (both of those: 12 k-points, spin-polarised) on 4 vCPUs (Intel Xeon), summing to 5.4 min.", "r²SCAN relaxation, 2 runs (68 atoms, 7 steps): 91 s (8 k-points) and 1.8 min (12 k-points) on 4 vCPUs (Intel Xeon 6975P-C).", "r²SCAN single point with band energies (68 atoms, 12 k-points, bands at 58 k-points): 6 s on one H100 GPU.", "r²SCAN single point with band energies, 2 runs (68 atoms, 12 k-points): 66 s (bands at 25 k-points) and 3.3 min (bands at 23 k-points) on 4 vCPUs (Intel Xeon 6975P-C).", "Together these used 54 vCPU-minutes and 6 s of an H100."]}}